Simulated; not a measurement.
{"formula": "Sc5Al2Te2", "space_group": "Cmce", "property": "vacancy", "of": {"defect": "Sc vacancy", "site": ["Sc", "16g", 0.1276, 0.1666, 0.3321], "charge": 0}, "method": {"name": "r²SCAN supercell, relaxed in a fixed cell", "program": "dft", "known_error": "In 25 pure metals the vacancy's energy was 0.3 eV from the measured one on average and up to 1.1 eV off; no alloy or metallic compound was checked, and of magnetic compounds only two oxides, whose O vacancies were 0.3 and 0.9 eV too high."}, "notes": ["It is in a ferromagnetic supercell of 54 atoms that repeats every 10.6 Å.", "In the compound the chemical potential of Sc is at most its element's, and wherever it is lower, the vacancy costs less by as much.", "An element's sites are numbered in the order in which the structure lists them.", "The values leave out spin–orbit coupling.", "The remaining notes are on the crystal's structure and ground state.", "r²SCAN can give a metal moments that are too large, or that the real one lacks, and can choose the wrong order."], "values": {"formation_energy_with_its_atom_put_in_its_element_eV": 1.82, "the_same_with_no_atom_moved_eV": 1.89, "element_as": "hcp Sc (space group P6_3/mmc, ferromagnetic in r²SCAN, unlike the real metal; the moments lower that metal by about 40 meV per Sc atom)", "change_of_net_moment_muB": -2.1}, "structure": {"cell": {"a": 14.62, "b": 7.487, "c": 7.497}, "sites": [["Sc", "4a", 0, 0, 0], ["Sc", "16g", 0.1276, 0.1666, 0.3321], ["Al", "8f", 0, 0.1279, 0.6255], ["Te", "8d", 0.2054, 0, 0]], "relaxed_in": "r²SCAN", "starting_structure": "a guess, made by putting other elements into another crystal's structure, and relaxing or resizing it with learned potentials"}, "ground_state": {"method": "r²SCAN", "program": "dft", "energy_above_hull_meV_per_atom": 0, "magnetic_order": "ferromagnetic"}, "notes_on_the_results": {"notes": ["Of the sites that DFT relaxed, the cheapest is Sc2.", "Relaxing moves the nearest atoms: 3 Al by 0.01 Å inwards; 3 Te by 0.01 Å outwards on average; 2 Sc by 0.06 Å inwards.", "A learned potential (PET-OMat) gave DFT its first guesses, and found no other low minimum by pushing the atoms around this vacancy. Also relaxed: Sc1, 0.21 eV higher (its largest move is Sc's 0.06 Å). That comparison is only on the relaxation's coarser k-points."]}, "run_times": {"this_property": ["The learned potential PET-OMat, relaxations of a supercell with a vacancy (53 atoms, 2 defect positions): 22 s on 16 vCPUs (Intel Xeon).", "r²SCAN relaxation in a fixed cell, 3 runs (12 k-points, spin-polarised, 4 steps): from 78 s to 2.0 min (both of those: 53 atoms) on 16 vCPUs (AMD EPYC), summing to 5.3 min.", "r²SCAN single point, 4 runs (spin-polarised): from 56 s (53 atoms, 12 k-points) to 10 min (53 atoms, 120 k-points) on 16 vCPUs, summing to 16 min.", "r²SCAN single point (18 atoms, 36 k-points, spin-polarised): 29 s on 4 vCPUs (AMD EPYC).", "Together these used 5.9 vCPU-hours.", "Its runs, timed or not, include those on the perfect crystal, but not any shared ones behind its element's energy."]}}